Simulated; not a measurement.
{"formula": "Sr5NbN5", "space_group": "Pbcm", "property": "band gap", "method": {"name": "HSE06, without phonons or spin–orbit coupling, but for the values that name the coupling", "program": "dft", "known_error": "In our tests on 150 semiconductors to which it gave 1 to 4 eV, HSE06 missed the measured gap by 0.3 eV on average, and was up to about 1 eV too narrow in ionic ones."}, "notes": ["Coordinates of k are in the reciprocal axes of the conventional cell."], "values": {"band_gap_eV": 2.08, "gap_type": "indirect, but nearly direct", "valence_top_at": "zone-boundary point k = (0.5, 0, 0)", "conduction_bottom_at": "Γ", "least_direct_gap_eV": 2.1, "least_direct_gap_at": "Γ", "band_gap_with_spin_orbit_eV": 2.08}, "structure": {"cell": {"a": 6.456, "b": 17.898, "c": 7.289}, "sites": [["Sr", "4c", 0.0412, 0.25, 0], ["Sr", "4d", 0.1855, 0.0805, 0.25], ["Sr", "4d", 0.495, 0.735, 0.25], ["Sr", "8e", 0.2913, 0.5753, 0.0065], ["Nb", "4d", 0.2783, 0.4069, 0.25], ["N", "4d", -0.0034, 0.4482, 0.25], ["N", "4d", 0.1423, 0.6761, 0.25], ["N", "4d", 0.4746, 0.489, 0.25], ["N", "8e", 0.352, 0.1539, 0.5317]], "relaxed_in": "r²SCAN", "starting_structure": "a measured one from the Crystallography Open Database"}, "ground_state": {"method": "r²SCAN", "program": "dft", "energy_above_hull_meV_per_atom": 0, "band_gap_eV": 1.52, "magnetic_order": "none"}, "notes_on_the_results": {"notes": ["Spin–orbit coupling doesn't change the gap in r²SCAN on this structure, and so is taken not to change HSE06's."]}, "run_times": {"this_property": ["HSE06 single point with band energies (44 atoms, 12 k-points, bands at 6 k-points): 55 s on 32 vCPUs (AMD EPYC).", "r²SCAN+SOC single point with band energies (44 atoms, 12 k-points, with a search for the band edges over many further k-points): 56 s on 16 vCPUs (AMD EPYC).", "Together these used 44 vCPU-minutes.", "Of these, the runs added for a study of the band edges with spin–orbit coupling (methods run: r²SCAN+SOC) used 15 vCPU-minutes.", "A calculation may also rest on runs that weren't added for it."]}}